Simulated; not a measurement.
{"property": "binding energies and charge levels of a defect pair", "host": "α-quartz SiO₂", "formula": "SiO2", "space_group": "P3_221", "defect": "F on a site of O next to Zr on a site of Si", "symbol": "F_O–Zr_Si", "method": "The defects' values and the gaps are calculated by DFT, and not measured. The main ones are the hybrid HSE06's, with PBE0's and r²SCAN's beside them where those were obtained. The program is the DFT code, a plane-wave PAW code, at 420 eV, with one mean-value k-point in each supercell. In every functional the cell is held at r²SCAN's lattice, and the host's sites and the distances between them are r²SCAN's. At each charge r²SCAN relaxed many starts in the small cell (sites, bonds made or broken, spins and random moves), and the best of those in the main cell. HSE06 then relaxed the best few at the charges that might be stable, with further starts where a carrier might settle on one atom. PBE0, whose gap is wider, relaxed HSE06's lowest states again. Charged cells have Kumagai and Oba's correction (Phys. Rev. B 89, 195205), by our own code, with the static permittivity. Band edges are the perfect crystal's in the same functional, a hybrid's from a coarse mesh plus r²SCAN's change to a fine one, and they aren't shifted to the measured gap. As a check of the size, r²SCAN's lowest structures were relaxed again in the large cell. There is no spin–orbit coupling, dispersion term or vibrational energy. Each run's spin is collinear and fixed. Open shells with no net spin were tried only on dangling bonds in a covalent crystal, or where some moments had turned over by themselves. Holes on separate anions were mostly tried only with parallel spins, so their net spin is undecided.", "known_error": "Against 60 measured levels of pairs, most of them in Si and none a deep one in an oxide, this method's HSE06 missed by 0.09 eV on average and by at most 0.42, so close levels or spins may be in the wrong order, and 14 of the 60 came out metastable or at or beyond a band's edge. Against 18 measured binding energies HSE06 missed by 0.21 eV on average and by at most 0.74, nearly always binding too strongly. Other functionals' values weren't checked against measurements. Levels in wide-gap oxides and nitrides are probably less sure, since they move with the share of exact exchange. The large cell moved about 95% of r²SCAN's levels and bindings by 0.09 eV or less, though it tends to move a layered host's further. Searching 61 defects again, with three times the random moves, found a lower state in HSE06 for 5 of them, by 0.2 to 0.5 eV, and at 7 of 183 stable charges.", "definitions": "The two parts are nearest neighbours of their kinds of site, and an interstitial lies beside its partner or on an atom beside it. A binding energy is the separate parts' energy less the pair's, so it's positive where they attract. At a fixed charge the parts share it in the cheapest way that their counted states allow, which may leave a hole (h⁺) or an electron (e⁻) to the crystal. At a given Fermi level each has its own stable charge, and electrons come and go at that level. A neutral defect is the lowest of its neutral state and its charged ones with their carriers given to the crystal, at the band's edge or self-trapped. Each charge has the lowest sites, shape and spin that were found for it, so a level may join states on unlike sites. Levels are thermodynamic. Stable charges, structures and unlabelled values are HSE06's. A level at or just beyond an edge is of a localised state, and may lie inside the real gap, above all where HSE06's is too narrow. Another functional's values are for the same charges, from its own valence band, and may lie outside its own gap. They're left out where no such state was obtained in it, or its lowest isn't counted. A state isn't counted if a carrier has over 30% of its weight spread on the far half of the atoms, so shallow, hydrogen-like levels are missing, and such a donor or acceptor shows as charged across the gap. Nor is one in which the host breaks down at an extreme charge, by joining its anions with more holes than the parts bring or by further atoms leaving their sites, though most that have a milder charge's shape do count, as do most pairs with v_O at +2. Such states weren't searched in full. A state's energy is its cell's less the perfect cell's, with its electrons exchanged at the valence band's top and no reservoir for its atoms. Its nearest atoms are in Å from its middle. An atom's moment is the spin in its share of the cell, which can be a neighbour's dangling bond's. A small v is a vacancy.", "notes_with_values_in_HSE06_unless_they_name_another_method": ["Some of these results are doubtful; see the notes after them."], "band_gap_eV": {"HSE06": 7.78, "PBE0": 8.55, "r2SCAN": 6.6}, "binding_energies": {"at_fixed_charge": [{"reaction": "F_O(+1) + Zr_Si(0) → F_O–Zr_Si(+1)", "binding_eV": {"HSE06": 1.06, "PBE0": 1.06, "r2SCAN": 1.1, "r2SCAN_in_the_large_cell": 1.06}}, {"reaction": "F_O(-1) + Zr_Si(0) → F_O–Zr_Si(-1)", "binding_eV": {"HSE06": 0.91, "PBE0": 0.92, "r2SCAN": 0.94, "r2SCAN_in_the_large_cell": 0.9}}], "by_fermi_level_in_HSE06": [{"fermi_level": "the valence band's top", "reaction": "F_O(+1) + Zr_Si(0) → F_O–Zr_Si(+1)", "binding_eV": {"HSE06": 1.06}}, {"fermi_level": "mid-gap", "reaction": "F_O(+1) + Zr_Si(0) → F_O–Zr_Si(+1)", "binding_eV": {"HSE06": 1.06}}, {"fermi_level": "the conduction band's bottom", "reaction": "F_O(-1) + Zr_Si(-1) → F_O–Zr_Si(-1) + e⁻", "binding_eV": {"HSE06": 0.64}}], "between_neutral_defects_in_HSE06": {"binding_eV": {"HSE06": 0.61}, "with_their_carriers_in_the_crystal": []}}, "stable_charges_in_HSE06": [1, -1], "charge_transition_levels": [{"transition": "(+1/-1)", "above_valence_band_eV": {"HSE06": 5.25, "PBE0": 5.65, "r2SCAN": 4.39, "r2SCAN_in_the_large_cell": 4.39}, "below_conduction_band_in_HSE06_eV": 2.53}], "levels_of_metastable_charges_between": [{"transition": "(+1/0)", "above_valence_band_eV": {"HSE06": 5.91, "r2SCAN": 4.98}, "below_conduction_band_in_HSE06_eV": 1.87}, {"transition": "(0/-1)", "above_valence_band_eV": {"HSE06": 4.6, "r2SCAN": 3.8}, "below_conduction_band_in_HSE06_eV": 3.19}], "parts_alone": {"F_O": {"stable_charges_in_HSE06": [1, -1], "charge_transition_levels": [{"transition": "(+1/-1)", "above_valence_band_eV": {"HSE06": 5.18, "PBE0": 5.58, "r2SCAN": 4.31, "r2SCAN_in_the_large_cell": 4.31}, "below_conduction_band_in_HSE06_eV": 2.6}], "levels_of_metastable_charges_between": [{"transition": "(+1/0)", "above_valence_band_eV": {"HSE06": 5.45, "PBE0": 5.85, "r2SCAN": 4.51, "r2SCAN_in_the_large_cell": 4.53}, "below_conduction_band_in_HSE06_eV": 2.33}, {"transition": "(0/-1)", "above_valence_band_eV": {"HSE06": 4.91, "PBE0": 5.3, "r2SCAN": 4.1, "r2SCAN_in_the_large_cell": 4.08}, "below_conduction_band_in_HSE06_eV": 2.88}]}, "Zr_Si": {"stable_charges_in_HSE06": [0, -1], "charge_transition_levels": [{"transition": "(0/-1)", "above_valence_band_eV": {"HSE06": 7.5, "PBE0": 7.9, "r2SCAN": 6.55, "r2SCAN_in_the_large_cell": 6.57}, "below_conduction_band_in_HSE06_eV": 0.28}]}}, "states": [{"method": "HSE06", "charge": 1, "stable_for_fermi_levels_eV": [0.0, 5.25], "net_spin_μB": 0, "structure": "One F lies on a 2-fold site of O, with 1 Si at 1.58 Å. One Zr lies between the sites, with 6 O at 1.88 to 2.87 Å. A 4-fold site of Si is empty, 1.79 Å from the F and 1.48 Å from the Zr. Those two atoms are 3.23 Å apart.", "energy_eV": {"HSE06": -3794.384}, "of_which_Kumagai_Oba_correction_eV": 0.481, "nearest_atoms": ["F -1.00 0.71 -1.13", "Zr 0.93 -0.80 0.97", "Si -2.44 0.40 -1.70", "O 0.51 0.97 1.58", "O 1.78 -0.39 -0.67", "O -0.84 -1.48 0.66"], "next_state_found": {"method": "HSE06", "higher_by_eV": {"HSE06": 0.32}, "net_spin_μB": 0, "structure": "One Zr lies on a 4-fold site of Si, with 3 O at 1.88 to 1.89 Å and 1 F at 2.07 Å. One F lies 0.55 Å from a 2-fold site of O, with 1 Si at 1.69 Å and 1 Zr at 2.07 Å. Those two atoms are 2.07 Å apart."}}, {"method": "HSE06", "charge": 0, "stable_for_fermi_levels_eV": null, "net_spin_μB": 1, "structure": "One F lies 0.76 Å from a 2-fold site of O, with 1 Si at 1.68 Å and 1 Zr at 2.25 Å. One Zr lies on a 4-fold site of Si, with 3 O at 1.92 to 1.95 Å and 1 F at 2.25 Å. Those two atoms are 2.25 Å apart. Its largest moments, in μB, are 0.48 on Zr, 0.16 on Si and 0.11 on F.", "energy_eV": {"HSE06": -3788.474}, "of_which_Kumagai_Oba_correction_eV": 0}, {"method": "HSE06", "charge": -1, "stable_for_fermi_levels_eV": [5.25, 7.78], "net_spin_μB": 0, "structure": "One F lies between the sites, with 1 Zr at 1.97 Å, 8 O at 2.53 to 3.17 Å and 3 Si at 2.68 to 2.96 Å. One Zr lies 0.30 Å from a 4-fold site of Si, with 3 O at 1.95 to 2.00 Å and 1 F at 1.97 Å. A 2-fold site of O is empty, 1.64 Å from the F and 1.34 Å from the Zr. Those two atoms are 1.97 Å apart.", "energy_eV": {"HSE06": -3783.878}, "of_which_Kumagai_Oba_correction_eV": 0.216, "nearest_atoms": ["F 0.70 0.79 0.36", "Zr -0.74 -0.10 -0.64", "Si 0.43 -2.12 0.83", "O -2.02 1.18 0.08", "O 0.06 0.51 -2.33", "O -1.98 -1.44 -1.46"], "next_state_found": {"method": "HSE06", "higher_by_eV": {"HSE06": 0.13}, "net_spin_μB": 0, "structure": "One F lies between the sites, with 1 Zr at 1.99 Å, 3 Si at 2.38 to 3.07 Å and 6 O at 2.48 to 2.94 Å. One Zr lies 0.37 Å from a 4-fold site of Si, with 3 O at 1.94 to 1.98 Å and 1 F at 1.99 Å. A 2-fold site of O is empty, 1.42 Å from the F and 1.27 Å from the Zr. Those two atoms are 1.99 Å apart."}}, {"method": "HSE06", "charge": -2, "stable_for_fermi_levels_eV": null, "net_spin_μB": 1, "structure": "One F lies between the sites, with 1 Si at 1.85 Å, 1 Zr at 2.18 Å and 3 O at 2.33 to 2.39 Å. One Zr lies 0.50 Å from a 4-fold site of Si, with 3 O at 2.01 to 2.05 Å and 1 F at 2.18 Å. A 2-fold site of O is empty, 1.71 Å from the F and 1.15 Å from the Zr. Those two atoms are 2.18 Å apart. Its largest moments, in μB, are 0.59 on Zr and 0.12 on Si.", "energy_eV": {"HSE06": -3775.661}, "of_which_Kumagai_Oba_correction_eV": 1.101}], "search": {"charges_tried": [-3, -2, -1, 0, 1], "r2SCAN_relaxations_in_the_small_cell": 272, "r2SCAN_relaxations_in_the_main_cell": 45, "HSE06_relaxations": 15}, "host_crystal": {"lattice": "relaxed in r²SCAN", "primitive_cell_Å": ["4.9208 0.0000 0.0000", "-2.4604 4.2615 0.0000", "0.0000 0.0000 5.4165"], "atoms_Å": ["Si 2.3079 0.0000 3.6110", "Si -1.1539 1.9987 1.8055", "Si 1.3064 2.2628 0.0000", "O -1.0889 3.1153 2.9720", "O 0.3069 1.7608 1.1665", "O 0.7820 3.6469 4.7775", "O 3.2424 0.6146 2.4444", "O 1.3715 1.1462 4.2499", "O 2.7673 2.5007 0.6389"], "static_permittivity_in_r2SCAN_xx_yy_zz": [4.4, 4.4, 4.6], "supercells": {"small": {"atoms": 72, "nearest_image_Å": 10.1}, "main": {"atoms": 144, "nearest_image_Å": 13, "matrix": [[-2, 1, 0], [-2, -3, 0], [2, 1, 2]], "k_point": [0.23, -0.23, -0.25]}, "large": {"atoms": 288, "nearest_image_Å": 16.9}}}, "notes_on_the_results": {"notes_with_values_in_HSE06_unless_they_name_another_method": ["F_O(0) has more of the host's atoms off their sites than at +1, so its further carriers may be held by the rearranged host as much as by the defect.", "Zr_Si(-2) has a state in which atoms of the host have left their sites to take the further electrons, which isn't counted. It would lie under the more positive charges for a Fermi level above 7.19 eV."]}, "run_times": ["search of many r²SCAN relaxations, four at a time, in the small cell, 8 runs (72 atoms): 691 to 1,198 s each on 16 vCPUs (AMD EPYC, Intel Xeon).", "r²SCAN relaxation, in the main cell, 46 runs: 29 to 201 s each on 8 vCPUs (AMD EPYC, Intel Xeon).", "HSE06 band edges, in the primitive cell (9 atoms): 14 s on 32 vCPUs (AMD EPYC).", "r²SCAN band edges, in the primitive cell, 2 runs (9 atoms): 5 to 16 s each on 32 vCPUs (AMD EPYC).", "HSE06 relaxation, in the main cell, 16 runs: 5 to 15 s each on one H100.", "r²SCAN relaxation, in the large cell: 27 s on 32 vCPUs (AMD EPYC).", "r²SCAN relaxation, in the large cell, 2 runs: 6 s each on one H100.", "PBE0 relaxation, in the main cell, 3 runs: 5 to 6 s each on one H100.", "PBE0 band edges, in the primitive cell (9 atoms): 12 s on 32 vCPUs (AMD EPYC)."]}